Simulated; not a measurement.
{"material": "amorphous As₃₁Se₆₉", "nominal_atomic_percent": {"As": 31.0, "Se": 69.0}, "how_its_cells_were_made": "A learned potential (a NEP) cooled 6 melts of about 100 atoms (starting temperature 1200 K) at 0.7 K/ps, under 0.3 GPa, and another, PET-MAD, annealed them. VASP, in r²SCAN+rVV10 without spin, then relaxed each glass's atoms and volume at 0 K. The melts were cooled under a load, which was chosen to bring six trial glasses near their measured densities. So fast a quench leaves more disorder than a real glass has, and the composition may really crystallise or unmix.", "cell": "Number 3 of 6. One cell's values scatter about the glass's.", "atoms_in_the_cell": {"As": 30, "Se": 67}, "structure": {"method": "A learned potential's quench, last relaxed in r²SCAN+rVV10 by our DFT code.", "cubic_cell_side_angstrom": 14.198, "positions_angstrom": {"As": [[12.79, 8.24, 8.97], [0.26, 4.57, 4.19], [1.16, 1.45, 12.55], [2.85, 7.12, 0.72], [6.13, 6.77, 10.46], [9.52, 7.42, 10.23], [3.63, 12.92, 1.71], [7.42, 6.46, 2.4], [5.55, 10.0, 5.05], [3.35, 4.34, 13.37], [10.78, 10.61, 13.84], [8.77, 1.66, 12.04], [13.58, 8.32, 12.23], [4.61, 3.07, 10.63], [6.45, 13.96, 3.25], [10.63, 3.85, 3.52], [14.1, 5.16, 13.32], [1.32, 7.8, 5.88], [12.48, 11.35, 2.46], [9.87, 13.83, 2.36], [8.79, 10.09, 6.73], [13.15, 10.56, 6.24], [4.55, 10.23, 14.13], [1.13, 1.56, 10.02], [10.24, 7.28, 3.69], [1.07, 13.08, 7.46], [11.77, 1.94, 9.97], [8.14, 8.08, 13.24], [10.09, 13.47, 6.63], [5.88, 6.42, 5.89]], "Se": [[7.85, 6.59, 8.73], [9.29, 10.6, 9.04], [13.03, 1.62, 13.11], [2.38, 1.85, 4.72], [14.13, 4.26, 6.56], [4.7, 7.83, 4.28], [3.85, 13.65, 9.64], [0.49, 7.45, 10.24], [5.13, 0.04, 5.3], [11.95, 9.5, 10.91], [13.02, 3.43, 0.45], [12.15, 6.43, 12.77], [8.44, 12.2, 12.19], [13.47, 6.59, 6.58], [12.06, 12.54, 0.38], [8.9, 2.17, 0.21], [3.81, 4.96, 1.43], [4.21, 5.88, 7.57], [12.56, 5.34, 2.96], [0.43, 10.56, 8.1], [9.09, 1.07, 7.95], [11.62, 2.01, 4.76], [3.29, 12.78, 4.92], [9.7, 6.26, 1.53], [5.56, 3.66, 12.75], [11.92, 0.91, 2.69], [8.75, 6.02, 12.17], [9.6, 5.34, 5.12], [0.87, 2.55, 3.05], [5.68, 1.99, 7.69], [13.6, 12.91, 5.75], [1.3, 13.28, 12.78], [8.0, 12.33, 6.33], [4.84, 12.63, 13.86], [4.62, 11.55, 10.33], [10.89, 2.57, 7.82], [10.13, 13.81, 11.88], [6.53, 9.28, 7.14], [10.43, 11.83, 3.68], [5.13, 4.38, 4.81], [14.05, 13.8, 9.48], [6.36, 7.09, 0.35], [3.64, 10.87, 6.22], [7.08, 0.63, 0.34], [1.35, 13.44, 0.93], [6.74, 3.04, 5.87], [2.34, 10.06, 13.17], [0.26, 9.39, 4.44], [8.51, 11.4, 0.22], [5.54, 1.54, 1.85], [8.15, 8.51, 3.52], [11.76, 9.29, 1.41], [13.7, 3.39, 9.86], [10.33, 3.35, 11.34], [1.16, 1.52, 6.67], [6.71, 3.13, 9.5], [2.03, 6.23, 4.15], [11.25, 6.28, 9.07], [11.07, 11.96, 8.33], [6.69, 8.93, 11.44], [4.44, 0.83, 11.52], [2.8, 10.15, 10.81], [4.26, 7.64, 9.13], [3.23, 6.65, 12.58], [8.49, 0.87, 3.96], [3.51, 10.5, 2.1], [0.49, 6.73, 0.87]]}}, "density": {"method": "The volume that VASP's r²SCAN+rVV10 gave after the learned potential's quench.", "known_error": "It was about 4% under the measured density in 32 chalcogenide glasses and films.", "g_per_cm3": 4.37}, "thermal_conductivity": {"method": "Calculated by the harmonic theory of Allen and Feldman, in r²SCAN+rVV10 without spin, by our plane-wave PAW DFT code. That relaxed the cell's atoms again at its volume, to 0.003 eV/Å, and found its force constants by perturbation theory, at 300 eV and Γ. They were interpolated to 4×4×4 wavevectors, with the long-ranged forces of the Born charges. A mode's diffusivity sums its couplings to the others by the heat flux, and we gave that sum's delta function a Gaussian's standard deviation of 0.38 meV, which is four spacings of the lower half of the modes. The modes have Bose–Einstein statistics, and the structure is frozen at every temperature. Anharmonicity, the long free paths of sound waves, any electrons' heat and a film's interfaces are left out.", "known_error": "It usually reads low, and it failed its check on changes. For about 35 chalcogenide glasses and films at room temperature, it gave a median of about 0.75 of the measured value, and 0.6 to 1.15 for eight in ten. Most bulk selenides read about 0.7, as did Ge₂Sb₂Te₅, the best-measured film, while one laboratory's films and two Te-rich glasses mostly read high. It followed the changes among bulk Ge–Ga–Se glasses, but among like tellurides it did worse than assuming none. Other temperatures are unchecked, and many such glasses soften or crystallise below 600 K.", "cautions": ["Some of these results are doubtful; see the notes after them."], "at_300_k_w_per_m_k": 0.147, "along_x_y_and_z_at_300_k_w_per_m_k": [0.132, 0.165, 0.145], "by_temperature_w_per_m_k": {"100 K": 0.133, "150 K": 0.141, "200 K": 0.144, "250 K": 0.146, "300 K": 0.147, "400 K": 0.148, "500 K": 0.149, "600 K": 0.149}, "notes_on_the_results": {"cautions": ["In this cell, some interpolated modes away from Γ are imaginary, and are left out."]}}, "dielectric_response": {"method": "Perturbation theory in r²SCAN+rVV10 by our DFT code, on one shifted k-point, with the ions' part from the harmonic modes at Γ. One soft mode can dominate that part in a cell.", "known_error": "These weren't checked against measurements, and defect levels in a quenched cell's gap can inflate them. In 99 chalcogenide cells the electronic constant was a median 6% above that of a method in VASP, and the static one 9%. In this cell, the program warned that the k-points may be too few for this response.", "electronic_dielectric_constant": 8.34, "static_dielectric_constant": 19.0, "mean_born_charges_e": {"As": 1.83, "Se": -0.82}}, "run_times": ["r²SCAN+rVV10 relaxation, perturbation theory with a field and Allen–Feldman sums in our DFT code (97 atoms): 1,404 s on 16 vCPUs (AMD EPYC)."]}